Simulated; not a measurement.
{"formula": "Li2ZrF6", "space_group": "P-31m", "property": "the optical frequencies, with the atoms that move in each", "method": {"name": "lattice dynamics at Γ, starting from the crystal as relaxed in vdW-DF-cx", "program": "VASP 6.6.1", "run_in": "vdW-DF-cx", "as_run": ["VASP calculated the vibrations at Γ from displacements in vdW-DF-cx, for the relaxed crystal."], "in_general": "The harmonic frequencies at the zone centre of the primitive cell are calculated in the ground state's own method and magnetic order, for a metal or an insulator. They leave out the longitudinal shift, anharmonicity and the rest of the zone, so they can't show that a crystal is stable. Against 15 or more crystals' measurements, r²SCAN's and HSE06's highest frequency was typically 2 or 3% off, more if soft. Our DFT code gives the force constants, or VASP the forces on displaced atoms, from which our own scripts take them. The scripts impose the crystal's symmetry and the acoustic sum rule, and find the modes."}, "notes": ["VASP calculated the vibrations at Γ from displacements in vdW-DF-cx, for the relaxed crystal."], "values": {"lowest_optical_vibration_at_Γ_in_cm⁻¹": 164, "highest_vibration_at_Γ_without_the_longitudinal_shift_in_cm⁻¹": 568}, "structure": {"cell": {"a": 5.011, "c": 4.667}, "sites": [["Li", "2c", "1/3", "2/3", 0], ["Zr", "1b", 0, 0, 0.5], ["F", "6k", 0.3274, 0, 0.2451]], "relaxed_in": "vdW-DF-cx", "starting_structure": "a measured one from the Crystallography Open Database"}, "notes_on_the_results": {"notes": ["Optical vibrations at Γ in cm⁻¹, each with the element that has the largest share of its kinetic energy: 164 (69% F), 164 (×2, 100% F), 177 (×2, 77% F), 195 (86% F), 231 (×2, 91% F), 244 (×2, 100% F), 260 (100% F), 275 (86% Li), 292 (100% F), 310 (×2, 91% Li), 329 (77% Li), 380 (×2, 90% Li), 445 (×2, 72% F), 470 (×2, 90% F), 485 (55% F), 568 (100% F). In a polar crystal these are the transverse frequencies.", "Each element's frequency in cm⁻¹, if one of its atoms moved in every primitive cell, all in step, with the other atoms held, as a root mean square over sites and directions: Li 336, Zr 263 and F 311. The root mean square of all the frequencies at Γ, with the three acoustic ones as zero, is 312 cm⁻¹."]}, "run_times": {"this_calculation": ["VASP, vdW-DF-cx forces in one displaced cell for Γ phonons, 8 runs (9 atoms, 96 k-points): 53 to 81 s each on 16 vCPUs, summing to 9.1 min."]}}